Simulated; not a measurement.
{"formula": "Ba8CuAu3", "space_group": "R-3m", "property": "plasma frequency and Fermi velocity", "method": {"name": "r²SCAN+rVV10", "program": "The DFT code and BoltzTraP2 26.3.1", "known_error": "In our tests on 28 metals, its plasma frequencies missed the measured ones by 13% in the median and were mostly too high, most of all in the magnets Fe and FeSn, at 1.7 and 2.6 times the measured."}, "notes": ["BoltzTraP2 interpolated the bands from 288 irreducible k-points. The sums over the Fermi surface are at 300 K, without spin–orbit coupling. The plasma frequency is Drude's, unscreened. All electrons are taken to have one mean free path λ, which isn't calculated. Correlations that make electrons heavier are left out.", "These are the figures of the magnetic order that is given, and can change much with that order.", "The remaining notes are on the crystal's structure and ground state.", "r²SCAN+rVV10 can give a metal moments that are too large, or that the real one lacks, and can choose the wrong order."], "caution": "The crystal's structure or ground state is in some doubt; see the notes after the results.", "values": {"plasma_frequency_eV": 1.95, "rms_fermi_velocity_1e5_m_per_s": 2.89, "resistivity_times_mean_free_path_1e-16_ohm_m2": 40.9, "lowest_plasma_frequency_eV": 1.85, "highest_plasma_frequency_eV": 2.0, "resistivity_times_mean_free_path_along_best_axis_1e-16_ohm_m2": 38.8, "resistivity_times_mean_free_path_along_worst_axis_1e-16_ohm_m2": 45.6, "spin_polarisation_of_current_percent": -14}, "structure": {"cell": {"a": 9.404, "c": 22.374}, "sites": [["Ba", "6c", 0, 0, 0.2528], ["Ba", "18h", 0.1656, 0.8344, 0.0788], ["Cu", "3a", 0, 0, 0], ["Au", "9e", 0.5, 0, 0]], "relaxed_in": "r²SCAN+rVV10", "starting_structure": "a calculated one from the Alexandria database"}, "ground_state": {"method": "r²SCAN+rVV10", "program": "dft", "energy_above_hull_meV_per_atom": 38, "magnetic_order": "ferromagnetic", "kind_of_order_is_decided_in_this_method": false}, "notes_on_the_results": {"notes": ["The plasma frequency is 2.00 eV in the ab plane and 1.85 along c, with a root mean square of 1.95.", "The resistivity times λ is 38.8 × 10⁻¹⁶ Ω m² in the ab plane and 45.6 along c, with a harmonic mean of 40.9.", "The mean plasma frequency is 1.28 eV for the majority spin and 1.47 eV for the minority spin, which add in squares. In these sums the two spins have 0.44 and 0.38 states per eV and atom, with root-mean-square velocities of 2.59 and 3.20 × 10⁵ m/s. With one relaxation time, the current's spin polarisation is 14%, in favour of the minority spin.", "The remaining notes are on the crystal's structure and ground state.", "The magnetic order is undecided, since no order with opposed spins was tried."]}, "run_times": {"this_property": ["r²SCAN+rVV10 single point with band energies, 7 runs (12 atoms, 196 k-points, spin-polarised): from 57 s (bands at 19 k-points) to 3.4 min (bands at 320 k-points) on 16 vCPUs (AMD EPYC), summing to 14 min.", "BoltzTraP2, band interpolation and Boltzmann transport, 4 runs (12 atoms): from 3 s (14 bands, 19 irreducible k-points) to 4 s (15 bands, 288 irreducible k-points) on 4 vCPUs (AMD EPYC), summing to 13 s.", "Together these used 3.8 vCPU-hours."]}}